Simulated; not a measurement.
{"formula": "K2TlCrBr6", "space_group": "P2_1/c", "property": "refractive index and optical absorption", "method": {"name": "r²SCAN+U+rVV10 by independent particles, moved to HSE06's gap, without excitons, local fields, phonons or spin–orbit coupling", "program": "dft", "known_error": "We have no test on magnets, and in our tests on 54 other crystals with direct gaps over 1.2 eV, it missed the refractive index measured below the gap by 3% on average."}, "notes": ["In a magnet one shift for all transitions is crude, and those within an ion's own shell, which colour many such crystals, are missing. If p, d or f levels of Tl form a band edge, spin–orbit coupling mixes them, which can brighten a weak or forbidden transition, though not one that parity forbids.", "Spin–orbit coupling, which is left out, narrows the band gap by an estimated 0.05 eV, and may move the onsets by as much.", "The onsets share the error of HSE06's gap. In our tests on 44 magnetic insulators of 3d metals, HSE06 missed the measured gap, mostly an edge of absorption, by 0.7 eV on average, and was usually too wide.", "The remaining notes are on the crystal's structure and ground state.", "In our tests on five chlorides and bromides, the gap in r²SCAN with a U was up to 1.5 eV too narrow.", "r²SCAN+U+rVV10 can choose the wrong magnetic order, or give one to a crystal that really has none."], "structure": {"cell": {"a": 7.303, "b": 8.064, "c": 13.129, "beta": 124.89}, "sites": [["K", "4e", 0.2939, 0.093, 0.7546], ["Tl", "2a", 0, 0, 0], ["Cr", "2d", 0.5, 0, 0.5], ["Br", "4e", 0.1613, 0.0345, 0.2801], ["Br", "4e", 0.2621, 0.6565, 0.0516], ["Br", "4e", 0.4118, 0.2262, 0.0592]], "relaxed_in": "r²SCAN+U+rVV10 (U = 1 eV on Cr)", "starting_structure": "a calculated one from the Alexandria database"}, "values": {"refractive_index_at_long_wavelengths": 1.99, "electronic_permittivity": 3.96, "refractive_index_at_589_nm": 2.15, "refractive_index_at_589_nm_by_polarisation": {"at 7° from a": 2.12, "nearly perpendicular to the ab plane": 2.15, "along b": 2.17}, "birefringence_at_long_wavelengths": 0.031, "birefringence_at_589_nm": 0.054, "abbe_number": null, "onset_of_direct_absorption_at_1_per_μm_eV": 2.61, "onset_above_band_gap_eV": 0.03, "onset_of_direct_absorption_at_10_per_μm_eV": 2.67, "direct_absorption_at_589_nm_per_μm": 0, "efficiency_of_an_ideal_solar_cell_0.5_μm_thick_by_direct_absorption_percent": 9.3}, "ground_state": {"method": "r²SCAN+U+rVV10", "program": "dft", "energy_above_hull_meV_per_atom": 21, "magnetic_order": "antiferromagnetic"}, "notes_on_the_results": {"notes": ["Every transition is moved up by 0.75 eV, which makes the least direct gap 2.61 eV, as in HSE06. The band gap in HSE06 is 2.58 eV, and without phonons nothing is absorbed between the two.", "The transition across r²SCAN+U+rVV10's least direct gap is weak: its Kane energy 2|p|²/m is 0.12 eV, as a mean over polarisations. That is summed over the 2 transitions within about 0.03 eV of the lowest. The first transition at that point whose mean Kane energy is 1 eV or more lies 2.28 eV higher. But absorption is strong just above that gap, so the transition across the least direct gap doesn't describe the edge.", "The polarisations' onsets lie close together: their spread, from where one reaches 1 per μm to where all do, is 0.02 eV.", "Up to 10 eV, the mean ε₂, smoothed by 0.1 eV, has 5 peaks, of which the lowest in energy and the most prominent are 3.0 at 2.8 eV, 2.3 at 3.7 eV, 4.8 at 5.4 eV and 3.7 at 6.7 eV.", "The mean index rises by 0.3259 from 656 to 486 nm, for an Abbe number of 3.5, which doesn't count, since the crystal absorbs at or near those wavelengths.", "Sunlight (AM1.5G) offers 5.2 mA/cm² above the band gap of 2.58 eV, of which a film 500 nm thick on a mirror, with no reflection at its front, absorbs 4.4. With only the radiative loss of a perfect absorber with that gap, a film's efficiency would be 9.3%."]}, "run_times": {"this_property": ["HSE06 single point with band energies (40 atoms, 6 k-points, bands at 7 k-points, spin-polarised): 2.3 min on 32 vCPUs (Intel Xeon).", "r²SCAN+U+rVV10 single point with independent-particle optics (40 atoms, 36 k-points, 18-point k-mesh for the optics, 413 bands, k·p interpolation between the k-points, spin-polarised): 4.2 min on 16 vCPUs (Intel Xeon).", "r²SCAN+U+rVV10 single point with independent-particle optics (40 atoms, 36 k-points, 1 k-point for the optics, 96 empty bands, spin-polarised): 2.6 min on 16 vCPUs (Intel Xeon).", "Together these used 3.0 vCPU-hours."]}}